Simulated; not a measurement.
{"formula": "SmPaSe4", "space_group": "C2/m", "property": "Bader charges", "method": {"name": "r²SCAN+rVV10, with Bader's analysis of the density", "program": "our DFT code", "known_error": "In our tests on ten compounds of lanthanides with 4f in the core, our DFT code's charge on the lanthanide was 0.03 to 0.08 e higher than VASP's, and no other element's differed by more."}, "notes": ["A Bader charge is not an oxidation state: in a salt it's usually smaller, and in an alloy it also counts how the atoms share the space.", "Our own script averages the atoms' charges, and gives any maximum of the density on a bond between two like atoms of a non-metal or metalloid to those atoms.", "The values leave out spin–orbit coupling.", "The remaining notes are on the crystal's structure and ground state.", "Few compounds of Pa have been made, so a missing competing phase is likelier than usual.", "Sm is calculated as trivalent, with its 4f electrons held in the core, so their moment and levels are left out. Its PAW file is pslibrary's, regenerated with an added f projector that was set by agreement with VASP.", "Sm's empty 4f level may really lie below the conduction band, and narrow the gap.", "The gap in r²SCAN+rVV10 is typically 20 to 30% too narrow, by our tests.", "With spin–orbit coupling a gap in r²SCAN+rVV10 is usually too narrow, so it needn't be nearer the real one than the gap without.", "The ground state's values with spin–orbit coupling are our DFT code's without it, plus the changes that VASP finds in r²SCAN, since our DFT code can't add it with our PAW files that hold 4f electrons in the core."], "caution": "The crystal's structure or ground state is in some doubt; see the notes after the results.", "structure": {"cell": {"a": 14.273, "b": 4.198, "c": 7.188, "beta": 120.72}, "sites": [["Sm", "2a", 0, 0, 0], ["Pa", "2d", 0, 0.5, 0.5], ["Se", "4i", 0.1239, 0, 0.7766], ["Se", "4i", 0.3772, 0, 0.6922]], "relaxed_in": "r²SCAN+rVV10", "starting_structure": "a calculated one from the Alexandria database"}, "values": {"mean_charges_e": {"Sm": 1.87, "Pa": 2.17, "Se": -1.01}, "mean_basin_volumes_Å3": {"Sm": 18.8, "Pa": 20.1, "Se": 36.6}}, "ground_state": {"method": "r²SCAN+rVV10", "program": "our DFT code", "energy_above_hull_meV_per_atom": 47, "magnetic_order_without_4f_moments": "none"}, "notes_on_the_results": {"notes": ["The remaining notes are on the crystal's structure and ground state.", "The ground state's band edges weren't searched for again with spin–orbit coupling, so its gap with that may be too wide."]}, "run_times": {"this_property": ["Our DFT code, r²SCAN+rVV10 single point with Bader charges (6 atoms, 225 k-points): 59 s on 4 vCPUs (Intel Xeon)."]}}